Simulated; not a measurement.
{"formula": "Cs2TiOF4", "space_group": "Cmcm", "property": "relaxed structure and formation energy", "method": {"name": "r²SCAN", "program": "dft", "known_error": "On oxides and halides in our tests, it missed measured formation enthalpies by 0.07 eV per atom and volumes by 1% on average. Its competing phases and elements may have used any of our builds. Put on one zero, their energies agreed within 0.13 meV per atom in nine of ten, but about one magnetic run in fifty ended in another state."}, "notes": ["A learned potential took the relaxation's first steps, and DFT finished it. No distortion of lower symmetry was looked for, except any that an order of spins or orbitals brings, so the crystal may be unstable against one.", "The hull is built from a list of measured and predicted phases of these elements, in the same method. Most of those were relaxed by a learned potential and then loosely by DFT, which in a few left the potential's cell as it was.", "In our tests the cohesive energies of 22 transition metals missed by 0.4 eV per atom on average, and a compound carries its elements' errors in proportion.", "A label such as Cs1 counts that element's sites, in the structure's order.", "The formation energy is relative to bcc Cs, ω-Ti (lower in r²SCAN than its usual form), O₂ molecules and F₂ molecules.", "Our list of phases has no other structure of this formula, so none was compared.", "In a wide-gap oxide of Ti, V, Nb, Ta, Mo or W, the gap in r²SCAN is typically 0 to 15% below the measured edge of absorption, by our tests."], "values": {"formation_energy_eV_per_atom": -3.33, "energy_above_hull_meV_per_atom": 18, "cohesive_energy_eV_per_atom": 4.88, "band_gap_eV": 5.03, "gap_is_direct": true, "least_direct_gap_eV": 5.03, "density_g_per_cm3": 4.02, "volume_Å3_per_atom": 20.93, "magnetic_order": "none", "dimensions_of_bonding": 3, "is_polar": false, "nearest_neighbours_Å": {"Ti–O": 1.67, "Ti–F": 1.91, "Cs–F": 3.01, "Cs–O": 3.09}, "neighbours": {"Cs1": "8 F (4 at 3.01 and 4 at 3.23 Å) and 1 O at 3.09 Å", "Cs2": "4 O (2 at 3.18 and 2 at 3.51 Å) and 8 F (4 at 3.25 and 4 at 3.26 Å) [distorted CsO₄F₈ cuboctahedron]", "Ti": "1 O at 1.67 Å and 4 F at 1.91 Å [TiOF₄ square pyramid]", "O": "1 Ti at 1.67 Å and 5 Cs (1 at 3.09, 2 at 3.18 and 2 at 3.51 Å)", "F": "1 Ti at 1.91 Å and 4 Cs at 3.01 to 3.26 Å"}, "shortest_distances_of_other_pairs_Å": {"Cs–Ti": 3.7, "Cs–Cs": 3.8}, "lowest_mixture_of_other_formulas": [{"formula": "Cs3TiOF5", "space_group": "I4mm", "share_of_atoms": 0.625, "formation_energy_eV_per_atom": -3.257, "structure_is_by_analogy": true}, {"formula": "Cs2TiF6", "space_group": "P-3m1", "share_of_atoms": 0.188, "formation_energy_eV_per_atom": -3.55}, {"formula": "CsTi2O3F3", "space_group": "I4_1", "share_of_atoms": 0.188, "formation_energy_eV_per_atom": -3.447, "structure_is_from": "our own calculations"}], "energy_above_that_mixture_meV_per_atom": 18}, "structure": {"cell": {"a": 6.348, "b": 15.018, "c": 7.025}, "sites": [["Cs", "4c", 0, 0.0482, 0.25], ["Cs", "4c", 0, 0.7377, 0.25], ["Ti", "4c", 0, 0.3648, 0.25], ["O", "4c", 0, 0.2537, 0.25], ["F", "16h", 0.2084, 0.3944, 0.0648]], "relaxed_in": "r²SCAN", "before_relaxation": {"source": "a calculated one from the Open Quantum Materials Database", "space_group": "Cmcm", "cell": {"a": 6.389, "b": 14.001, "c": 6.876}, "sites": [["Cs", "4c", 0, 0.0433, 0.25], ["Cs", "4c", 0, 0.7373, 0.25], ["Ti", "4c", 0, 0.3692, 0.25], ["O", "4c", 0, 0.247, 0.25], ["F", "16h", 0.2088, 0.3978, 0.0579]]}}, "notes_on_the_results": {"notes": ["No moments survive from a start with parallel spins.", "The band gap is direct, at Γ."]}, "run_times": {"relaxation_and_ground_state": ["The learned potential PET-MAD, first guess at the structure, which DFT may not use (16 atoms): 12 s on 4 vCPUs (AMD EPYC).", "r²SCAN single point, 2 runs (16 atoms): 18 s (36 k-points, spin-polarised) and 30 s (120 k-points) on 4 vCPUs (Intel Xeon).", "r²SCAN relaxation (16 atoms, 36 k-points, 5 steps): 15 s on 4 vCPUs (Intel Xeon).", "r²SCAN single point with band energies (16 atoms, 36 k-points, bands at 48 k-points): 9 s on 16 vCPUs (AMD EPYC).", "r²SCAN single point with band energies (16 atoms, 36 k-points, bands at 11 k-points): 26 s on 4 vCPUs (Intel Xeon).", "Together these used 9.1 vCPU-minutes."]}}